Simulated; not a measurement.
{"formula": "KCaNb2O6F", "space_group": "Imma", "property": "relaxed structure and formation energy", "method": {"name": "r²SCAN", "program": "dft", "known_error": "On oxides and halides in our tests, it missed measured formation enthalpies by 0.07 eV per atom and volumes by 1% on average. Its competing phases and elements may have used any of our builds. Put on one zero, their energies agreed within 0.13 meV per atom in nine of ten, but about one magnetic run in fifty ended in another state."}, "notes": ["A learned potential took the relaxation's first steps, and DFT finished it. No distortion of lower symmetry was looked for, except any that an order of spins or orbitals brings, so the crystal may be unstable against one.", "The hull is built from a list of measured and predicted phases of these elements, in the same method. Most of those were relaxed by a learned potential and then loosely by DFT, which in a few left the potential's cell as it was.", "In our tests the cohesive energies of 22 transition metals missed by 0.4 eV per atom on average, and a compound carries its elements' errors in proportion.", "A label such as Nb1 counts that element's sites, in the structure's order.", "Our list of phases has no other structure of this formula, so none was compared.", "The relaxed crystal is itself among the listed phases, one from the Materials Project.", "In a wide-gap oxide of Ti, V, Nb, Ta, Mo or W, the gap in r²SCAN is typically 0 to 15% below the measured edge of absorption, by our tests."], "structure": {"cell": {"a": 7.372, "b": 7.522, "c": 10.606}, "sites": [["K", "4c", 0.25, 0.25, 0.25], ["Ca", "4a", 0, 0, 0], ["Nb", "4b", 0, 0, 0.5], ["Nb", "4d", 0.25, 0.25, 0.75], ["O", "4e", 0, 0.25, 0.4412], ["O", "4e", 0, 0.25, 0.8173], ["O", "16j", 0.195, 0.0634, 0.6225], ["F", "4e", 0, 0.25, 0.0979]], "relaxed_in": "r²SCAN", "before_relaxation": {"source": "a calculated one from the Materials Project", "space_group": "Imma", "cell": {"a": 7.488, "b": 7.65, "c": 10.77}, "sites": [["K", "4c", 0.25, 0.25, 0.25], ["Ca", "4a", 0, 0, 0], ["Nb", "4b", 0, 0, 0.5], ["Nb", "4d", 0.25, 0.25, 0.75], ["O", "4e", 0, 0.25, 0.4412], ["O", "4e", 0, 0.25, 0.8188], ["O", "16j", 0.1945, 0.0643, 0.6224], ["F", "4e", 0, 0.25, 0.0968]]}}, "values": {"formation_energy_eV_per_atom": -3.108, "energy_above_hull_meV_per_atom": 13, "cohesive_energy_eV_per_atom": 6.17, "band_gap_eV": 3.42, "gap_is_direct": false, "least_direct_gap_eV": 3.75, "density_g_per_cm3": 4.29, "volume_Å3_per_atom": 13.37, "magnetic_order": "none", "dimensions_of_bonding": 3, "is_polar": false, "nearest_neighbours_Å": {"Nb–O": 1.98, "Ca–F": 2.15, "K–F": 2.45}, "neighbours": {"K": "2 F at 2.45 Å (180° apart) and 6 O (2 at 2.74 and 4 at 2.75 Å)", "Ca": "2 F at 2.15 Å (180° apart) and 6 O (4 at 2.64 and 2 at 2.70 Å)", "Nb1 and Nb2": "6 O at 1.98 to 2.00 Å [NbO₆ octahedron, angles 87 to 93°]", "O1": "2 Nb at 1.98 Å (143° apart) and 2 K at 2.74 Å", "O2": "2 Nb at 1.98 Å (138° apart) and 2 Ca at 2.70 Å", "O3": "2 Nb at 1.99 and 2.00 Å (139° apart), 1 Ca at 2.64 Å and 1 K at 2.75 Å", "F": "2 Ca at 2.15 Å (122° apart) and 2 K at 2.45 Å"}, "shortest_distances_of_other_pairs_Å": {"K–K": 3.69, "Ca–Nb": 3.69, "Nb–Nb": 3.69, "K–Ca": 3.74, "K–Nb": 3.74, "Ca–Ca": 3.76}, "lowest_mixture_of_other_formulas": [{"formula": "KNbO3", "space_group": "R3m", "share_of_atoms": 0.455, "formation_energy_eV_per_atom": -2.777, "structure_is_from": "the Materials Project"}, {"formula": "CaNb2O6", "space_group": "Pbcn", "share_of_atoms": 0.409, "formation_energy_eV_per_atom": -3.127, "structure_is_from": "the Materials Project"}, {"formula": "CaF2", "space_group": "Fm-3m", "share_of_atoms": 0.136, "formation_energy_eV_per_atom": -4.245, "structure_is_from": "the Materials Project"}], "energy_above_that_mixture_meV_per_atom": 13}, "notes_on_the_results": {"notes": ["Through its 6 O and 2 F, Ca shares edges with 2 Ca and 6 Nb. Through its 6 O, Nb1 shares edges with 2 Ca, and corners with 6 Nb (Nb–O–Nb 139 to 143°). Through its 6 O, Nb2 shares edges with 4 Ca, and corners with 6 Nb (Nb–O–Nb 138 to 139°). That count leaves out K.", "The formation energy is relative to bcc K, fcc Ca, bcc Nb, O₂ molecules and F₂ molecules.", "No moments survive from a start with parallel spins.", "The band gap is indirect, from a point near k = (0, 0.75, 0) to Γ. The least direct gap lies at Γ. Here k is in the reciprocal axes of the conventional cell."]}, "run_times": {"relaxation_and_ground_state": ["The learned potential PET-MAD, first guess at the structure, which DFT may not use (22 atoms): 18 s on 4 vCPUs (AMD EPYC).", "r²SCAN single point, 2 runs (22 atoms): 18 s (5×5×5 k-mesh) and 22 s (3×3×3 k-mesh, spin-polarised) on 4 vCPUs (Intel Xeon).", "r²SCAN relaxation (22 atoms, 3×3×3 k-mesh, 4 steps): 26 s on 4 vCPUs (Intel Xeon).", "r²SCAN single point with band energies (22 atoms, 3×3×3 k-mesh, bands at 55 k-points): 8 s on 16 vCPUs (Intel Xeon).", "r²SCAN single point with band energies (22 atoms, 3×3×3 k-mesh, bands at 27 k-points): 19 s on 4 vCPUs (Intel Xeon).", "Together these used 9.0 vCPU-minutes."]}}